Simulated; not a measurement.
{"formula": "Zn2SnO4", "space_group": "P4_122", "property": "Seebeck coefficient against doping and temperature", "of": {"carriers": "holes"}, "method": {"name": "Boltzmann equation at a constant relaxation time, on r²SCAN's bands with spin–orbit coupling", "program": "The DFT code and BoltzTraP2 26.3.1", "known_error": "In our only tests with gaps over 1 eV in r²SCAN, on three oxides and TiCoSb, whose gaps reach 2.2 eV, it fell short of all 14 measured coefficients, typically by a third. Our checks add no k-points between the lines that a note describes, so a value can occasionally be off by several times what they show, above all where many bands cross near an edge, as in a supercell."}, "notes": ["Each mass is that of one parabolic band with as many holes and the same conductivity or Seebeck coefficient.", "The values without an axis are for grains of all orientations side by side.", "While one sign of carrier conducts, the coefficient depends on how the relaxation time changes with energy, and not on its length. The second set of values has scattering in proportion to the density of states, which in doped crystals missed measurements by more, nearly always falling short, and sometimes had the wrong sign.", "Doping only moves the Fermi level in the static crystal's bands, which is crude at 10²¹ per cm³. Phonon drag and polarons are left out, and whether the crystal can be so doped or so heated isn't calculated.", "The remaining notes are on the crystal's structure and ground state.", "The gap of an oxide of Zn, Cd, In or tetravalent Sn in r²SCAN is often half the real one."], "caution": "Some of these results are doubtful; see the notes after them.", "structure": {"cell": {"a": 6.133, "c": 8.616}, "sites": [["Zn", "4a", 0, 0.2248, 0], ["Zn", "4c", 0.2539, 0.2539, 0.375], ["Sn", "4b", 0.5, 0.2339, 0], ["O", "8d", 0.0103, 0.2553, 0.756], ["O", "8d", 0.2574, 0.4775, 0.9901]], "relaxed_in": "r²SCAN", "starting_structure": "a calculated one from the Alexandria database"}, "values": {"net_doping_per_cm3": [1e+18, 1e+19, 1e+20, 1e+21], "seebeck_coefficient_microvolt_per_K": {"300 K": [786, 588, 390, 199], "600 K": [852, 654, 456, 258], "900 K": [884, 686, 488, 289]}, "seebeck_coefficient_with_scattering_by_density_of_states_microvolt_per_K": {"300 K": [722, 524, 327, 140], "600 K": [824, 626, 428, 236], "900 K": [870, 677, 479, 283]}, "seebeck_coefficient_by_axis_microvolt_per_K": {"a": {"300 K": [773, 575, 377, 186], "600 K": [845, 647, 449, 252], "900 K": [881, 682, 484, 286]}, "c": {"300 K": [872, 674, 474, 262], "600 K": [881, 682, 484, 282], "900 K": [898, 699, 501, 301]}}, "conductivity_over_relaxation_time_1e18_per_ohm_m_s": {"300 K": [0.0082, 0.082, 0.81, 7.6], "600 K": [0.0057, 0.057, 0.57, 5.5], "900 K": [0.0046, 0.046, 0.46, 4.4]}, "conductivity_over_relaxation_time_by_axis_1e18_per_ohm_m_s": {"a": {"300 K": [0.011, 0.11, 1.1, 9.6], "600 K": [0.0069, 0.069, 0.69, 6.5], "900 K": [0.0054, 0.054, 0.54, 5.2]}, "c": {"300 K": [0.0031, 0.031, 0.32, 3.6], "600 K": [0.0033, 0.033, 0.33, 3.3], "900 K": [0.0029, 0.029, 0.29, 2.9]}}, "fermi_level_below_the_valence_band_top_eV": {"300 K": [-0.17, -0.11, -0.05, 0.01], "600 K": [-0.41, -0.29, -0.17, -0.05], "900 K": [-0.66, -0.48, -0.3, -0.12]}, "conductivity_mass_in_electron_masses": {"300 K": [3.5, 3.5, 3.5, 3.7], "600 K": [4.9, 4.9, 4.9, 5.2], "900 K": [6.2, 6.2, 6.2, 6.4]}, "seebeck_mass_in_electron_masses": {"300 K": [9.6, 9.6, 9.6, 9.5], "600 K": [8.0, 8.0, 8.0, 7.8], "900 K": [6.9, 6.9, 6.9, 6.7]}, "highest_power_factor_over_relaxation_time_1e10_W_per_m_K2_s": {"300 K": 30, "600 K": 36, "900 K": 37}, "doping_at_that_power_factor_per_cm3": {"300 K": 1e+21, "600 K": 1e+21, "900 K": 1e+21}, "seebeck_coefficient_at_that_power_factor_microvolt_per_K": {"300 K": 199, "600 K": 258, "900 K": 289}, "gap_of_these_bands_eV": 2.01}, "ground_state": {"method": "r²SCAN", "program": "dft", "energy_above_hull_meV_per_atom": 8, "magnetic_order": "none"}, "notes_on_the_results": {"notes": ["The bands have a gap of 2.01 eV, against a gap of 2.01 eV without spin–orbit coupling.", "Within 0.3 eV of their top, the valence bands have maxima at Z (one valley, shared by 2 bands), at Γ (one valley, 0.01 eV lower), at Z (one valley, 0.03 eV lower), at R (one valley, shared by 3 bands of one spin, 0.04 eV lower) and further off at other points. Valleys with a barrier of under 15 meV between them count as one. Where the coupling parts the spins, a valley that is named for a point may lie beside it. Where two bands cross, the interpolation can make the crossing look like a valley.", "The sums count the calculated bands' states within 1.2 eV of the band edges, with BoltzTraP2's limit on the Fermi function's argument (fd._FD_XMAX) set to 60. For the second set, our script finds the mean squared velocity at each energy in bins of 0.005 meV, on up to eight randomly shifted k-meshes.", "BoltzTraP2 interpolated the bands from 241 k-points that symmetry leaves distinct, and misses further points near the edges by about 1 meV. The crystal's lattice planes lie up to 8.6 Å apart, so each k-point near a band edge was put on a line of 12 across the zone, at right angles to those planes. As a check, the sums were repeated with lines of half as many, and with a Fourier series that is smoother from one line to the next, each time with other random shifts. That changes the given tables of Seebeck coefficients and conductivities by 3% or less, with a coefficient's size taken as at least 86 μV/K and at most 500.", "The highest power factor is sought among the dopings of 10¹⁷ to 10²¹ per cm³ that give the coefficient the carriers' own sign, and leave the Fermi level within 0.5 eV of the gap. At 300, 600 and 900 K it is still rising at one of those limits."]}, "run_times": {"this_property": ["r²SCAN+SOC single point with band energies, 4 runs (28 atoms, 36 k-points): from 88 s (bands at 19 k-points) to 15 min (bands at 157 k-points) on 16 vCPUs, summing to 26 min.", "BoltzTraP2, band interpolation and Boltzmann transport, 3 runs (28 atoms, 36 bands): from 34 s (241 irreducible k-points) to 40 s (152 irreducible k-points) on 4 vCPUs (Intel Xeon), summing to 1.9 min.", "BoltzTraP2, band interpolation and search for valleys (28 atoms, 36 bands, 90 irreducible k-points): 3 s on 4 vCPUs (Intel Xeon).", "Together these used 7.1 vCPU-hours."]}}